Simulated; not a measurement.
{"film": "NiSi", "face": "NiSi(111)", "precursor": "Ni(PF3)4", "co_reactants": ["SiH4", "H2"], "about": "A calculated cycle of thermal atomic layer deposition (ALD), in growth on one face of the film itself, so it says nothing of nucleation on another material. Its values are calculated, and use a measurement only where they say so. The precursor and the process may never have been tried, and volatility wasn't calculated. * marks an adsorbed species, (g) a gas and (s) a solid. Formulas show which atoms are joined, and no multiple bonds.", "caveat": "In rev-vdW-DF2's tests of this slab with Cl, CO and an adatom, a finer k-mesh than the energies' moved an energy of adsorption by up to 0.01 eV (0.8%), a wider cell (where the site was the same) by 0.009 eV (0.7%), and more held layers by 0.03 eV (2.3%), where the percentages are of those energies' mean size.", "series": ["Thermal ALD on NiSi(111) with SiH4 and then H2, in which the metal's precursor changes", "Thermal ALD on NiSi(111) from Ni(PF3)4, in which the co-reactant changes", "Thermal ALD from Ni(PF3)4 and SiH4 and then H2, in which the film or its face changes"], "conditions": "Ni(PF3)4 at 10 Pa for 2 s, then SiH4 at 100 Pa for 10 s, then H2 at 100 Pa for 10 s, each followed by 5 s in vacuum.", "method": {"slab": "The slab was cut from the crystal at rev-vdW-DF2's lattice (a = 5.156, b = 3.364, c = 5.600 Å), and is 8.2 Å thick, with its lowest 57% of atoms held and Ni and Si outermost. In rev-vdW-DF2 it had the lowest surface energy, by only 1 to 3%, of 39 endings of 9 low-index faces that aren't polar, each in its smallest cell, at chemical potentials midway between those of the film's equilibria with its two neighbouring solids.", "dft": "Plane-wave PAW DFT in our DFT code. Each adsorbed fragment and each step was calculated alone on a slab about 11 to 14 Å wide. Learned potentials proposed poses and paths, and rev-vdW-DF2 gave the structures and the adsorbates' harmonic vibrations. r²SCAN+rVV10, optB88-vdW and RPBE are single points on those. optB88-vdW is close kin to rev-vdW-DF2, so their agreement shows little. RPBE has no dispersion, and can leave a molecule unbound on those structures, which acts as a false barrier to its landing, so its kinetics means little for bulky precursors.", "network": "The steps were listed by rule: the loss of each ligand, the scissions of small fragments, chosen transfers of H and of ligands, and the ways to volatile products. A step outside that list may be faster. A metal complex or silane that any of our cycles doses is taken only in the pose in which it lands, even where a step makes it on the face. Some have a form that is lower by 0.2 to about 2 eV, so such a step can be far too slow.", "rates": "Harmonic transition-state theory, on the adsorbates' own modes less a saddle's lowest, with those under 50 cm⁻¹ raised to that, and ideal gases with their full entropy. There's no tunnelling, and equivalent paths count once. Diffusion and a molecule's landing in its adsorbed state are assumed to have no barrier. An atom joins or leaves a solid, with no barrier, as a bare adatom. On a flat face a lone one usually lies well above the solid, so the last ligand may leave more easily at a real step or island. A metal atom can also do so with one of the face's O, as at a kink, and in a further run with one halogen. Either can give etching, which may or may not be real. Where DFT's layers of a compound film's own elements, or of Al or Zn, gather into islands, atoms also pass straight between those and the solids, which can speed etching as well as growth, though a step's values are a lone adatom's. Other atoms first have to leave theirs.", "simulation": "Our own mean-field rate equations, with 15 sites a nm² and nothing fitted to measurements, ran from the clean face for up to 100 cycles. Residues can go on building up for thousands, so even a growth that isn't marked as still changing may later fall, or stop. By-products never return, one with a metal, Si or B but no C or H leaves no faster than its vapour pressure in that functional allows (where it isn't also a reactant, and the calculated solids and 100 Pa of O2 can make it up; RPBE's is often many powers of ten above the others', and can give false etching), and the face keeps its structure. In a cycle, residues stay on top and block the face, and a solid that their chemical potentials favour is only noted. The precursor was also run by itself, on the steps that all its cycles on this face share, and once more with its metal's carbides, nitrides, oxides and phosphides free to grow and one atomic layer of the film within reach. Any carbon of its own can also become graphite, with no barrier, in a third such run, and in no other. In those three its own O, and its N except on a nitride, are crowded as its other fragments are. No other solid has a surface of its own, so the model can miss the growth of an oxide that ends a real window. The cycles ended sooner only where they repeated exactly, or were very slow to integrate. Any others are marked as still changing if their deposit varied by over 5% plus 0.005 atoms a nm² in the last 30, unless they swing. A swing's mean can depend on the time steps. The metal and each calculated compound of the film's two elements can grow, with no barrier to nucleation or to mixing, though a bare metal atom reaches a compound only through its pure solid, and one atomic layer of the earlier film can react in each cycle, or in the whole of a reactant's run by itself. Many windows rest on that depth. Si or B that nothing takes up stays adsorbed, so its dose limits itself by assumption. Bare foreign adatoms that are under 1e-20 a site name no solid, unless the face also holds islands of them, or bare carbon chains.", "crowding": "A fragment's binding weakens as in DFT's layers of it, or of one with the same two or more atoms other than H, and steeply beyond the densest, which a small cell can make too sharp for a large ligand. Any other, and NH3, is raised by the layer's spreading pressure times its van der Waals footprint, and if it's volatile by at most its binding. Any attraction in DFT's layers is left out, unless single atoms gather into islands. A gas with a calculated vapour pressure counts as volatile above 1e-4 Pa, a sharp switch that can itself start or stop the growth. Only this cycle's own layers lend their curves, so another cycle on this face may crowd the same fragment differently. A molecule that may lie on top of the layer takes almost no room, so one that evaporates slowly can pile up past a layer. A metal complex's saddle is raised as its reactants are, and any other by the mean of its two sides. There are no hydrogen bonds between unlike species, so NH3 and H2O are hindered too much. In 5678 of our rev-vdW-DF2 calculations of a fragment or a saddle in a layer of another, made after this rule was chosen, the mean rise was 0.52 eV, and 0.80 eV by this rule, whose mean error was 0.50 eV (77% of the rises' mean size). 40% of those layers were of O, CO, Cl or F, and 75% on pure metals. A full layer can jam, since a step's products need their whole size in it, which can give a false lack of growth. Growth can be very sensitive to those sizes: making one residue 7% smaller cut one cycle's a hundredfold, and giving fragments that differ only in H their own sizes, in place of one, moved some onsets by over 200 K, in several functionals alike. The model also assumes that H crowds only H, that bare metal atoms crowd only each other, that a co-reactant's own O, N, halogen, Si, B, Al or Zn species crowd only each other (but for O beside a halide or oxide precursor), and that all the rest crowd each other. In DFT's layers those groups do crowd each other. The assumption stands in for a real layer's defects and for reactions on top of it, so the groups' amounts can add up to more than a real face holds. One further run has a single group."}, "checks_against_measurements": ["This model missed our pass mark against published processes (70% of each outcome right, and temperatures within 50 K, better than guessing their median and 75% in order). So did an earlier version, whose cases guided its changes. It ran at its own doses, on flat faces, and is fitted to no case, but wasn't built blind to any. Growth counted, self-limited or not, at any temperature that the paper tried, unless one foreign solid stayed favoured. The figures are rev-vdW-DF2's. Its new cases are too few for a pass. Of 6 processes that grew the metal, it grew it in 3, but all of those are just old cases with one more dose. In 6 that grew an oxide or a nitride, it grew no metal, but nothing else either. For 7 precursors, its temperatures of decomposition were a mean 219 K from the published ones (42% of the absolute temperature; +162 K with its sign), or 120 K (23%; +40 K) if their carbon can become graphite, against 85 K for guessing their median. Many of the published ones are only upper bounds, and one is disputed. On the old cases, which are no test of the changes, it grew the metal in 19 of the 24 that did (RPBE in 4, and rev-vdW-DF2 in 2 if every adsorbate crowds every other), and wrongly in 3 of the 11 that didn't. It was off by 78 K (16%; +58 K) in 18 lowest reported temperatures of growth, against 47 K for guessing, and by 267 K (50%; +255 K) in 8 of decomposition, or 126 K (24%; +37 K) with graphite, against 86 K. Temperatures outside 50 to 650 °C count as those ends, and without graphite 9 of the 15 precursors didn't decompose below 650 °C. Most of the processes that grew the metal burn the ligands of Ru, Rh or Ir, and none confirms the model's growth from a chloride, or of a silicide or an aluminide.", "Against the tabulated enthalpies of 26 whole reactions of 12 precursors (halides, carbonyls and RuO₄), for each molecule of precursor, the mean absolute error was 1.57 eV (47% of the mean size) in rev-vdW-DF2, 1.59 (47%) in r²SCAN+rVV10, 1.94 (57%) in optB88-vdW and 1.76 (52%) in RPBE. Every one was too far uphill in every method, so the methods' spread doesn't show this error. VASP repeated three of them in all but RPBE, and was a further 0.05 to 0.36 eV uphill (2% to 13% of the error). In rev-vdW-DF2, 93 differences between them of over 0.3 eV (5.1 on average) were 15% off, and 95% had the right sign. So rev-vdW-DF2 missed our pass mark (0.5 eV and 15%). For 3 that burn two precursors' ligands, the mean absolute error was 5.53 eV (8.9% of the mean size) in rev-vdW-DF2, 4.46 (7.1%) in r²SCAN+rVV10, 5.67 (9.1%) in optB88-vdW and 4.88 (7.8%) in RPBE. So rev-vdW-DF2 missed our pass mark (the same).", "Against 15 barriers of small molecules on Ru, Rh, Ir and NiAl, derived from measurements (three are those of functionals that match molecular beams, one of them RPBE), the mean absolute error was 0.41 eV (46% of the mean size) in rev-vdW-DF2, 0.50 (55%) in r²SCAN+rVV10, 0.35 (39%) in optB88-vdW and 0.16 (18%) in RPBE. On average rev-vdW-DF2 put the 7 from the gas 0.56 eV (77%) too low, the 5 splittings on the surface 0.29 eV (31%) too low and the 3 recombinations 0.28 eV (22%) too high. In rev-vdW-DF2, 29 differences between them of over 0.2 eV (0.87 on average) were 58% off, and 86% had the right sign. So rev-vdW-DF2 missed our pass mark (0.2 eV and 25%, with differences under 50% off and 85% right in sign). RPBE met it. Trends between faces are barely tested. No measured case had a halogen, a precursor or a large ligand, or was on Mo or a silicide.", "Against 9 binding energies of H, O and small molecules on Ru, Rh and Ir, derived from measurements, the mean absolute error was 0.33 eV (29% of the mean size) in rev-vdW-DF2, 0.49 (43%) in r²SCAN+rVV10, 0.33 (29%) in optB88-vdW and 0.29 (25%) in RPBE. In rev-vdW-DF2, all of them were too strong. RPBE's error is mostly that of NH₃ and two alkanes, which it binds too weakly or not at all. In rev-vdW-DF2, 7 differences between them of over 0.2 eV (0.61 on average) were 25% off, and 100% had the right sign. So rev-vdW-DF2 missed our pass mark (0.2 eV and 25%, with differences under 50% off and 85% right in sign). Trends between faces are barely tested. No measured case had a halogen, a precursor or a large ligand, or was on Mo or a compound."], "this_network": {"fragments": 32, "steps": {"with a saddle": 30, "with no saddle on their lowest proposed path": 2, "with an estimated top": 1, "dropped, since a fragment of theirs falls apart by itself": 1}, "layers": 9}, "how_steps_are_given": "Each functional's list is the reaction energy and the barrier (electronic, in eV), and log10 of the rate constant per second at 200, 300 and 400 °C. All are for the bare face, and count from reactants that lie apart, so crowding changes them. A rate is the constant times each reactant's coverage, and a landing's is for one site at its dose's pressure. The bonds and the prefactor are rev-vdW-DF2's, and the prefactor goes with the electronic barrier at 300 °C. The lists of fastest steps rank only scissions, chosen transfers and desorption, and not additions or most other reverse steps, which may be faster.", "cycle": {"simulation": "rev-vdW-DF2's at 400 °C", "outcome": "no growth of NiSi", "route": "A closed route for one unit of film, which doesn't run at any useful rate. It's pieced together from the commonest steps in any of that simulation's cycles, with a preference for taking up a co-reactant and for ordinary by-products. On balance this route takes up no H2.", "net": {"reaction": "Ni(PF3)4(g) + SiH4(g) → NiSi(s) + 4 PF3(g) + 2 H2(g)", "electronic energy, and free energy at 200, 300 and 400 °C with each gas at 1 bar, in eV": {"rev-vdW-DF2": [0.7, -2.38, -2.95, -3.52], "r²SCAN+rVV10": [1.5, -1.58, -2.15, -2.72], "optB88-vdW": [0.86, -2.22, -2.79, -3.36], "RPBE": [0.52, -2.56, -3.13, -3.7]}, "agreement": "The functionals agree on the sign at 300 °C, where they differ by up to 0.98 eV, or 36% of its mean size.", "by_other_methods": {"about": "Enthalpy at 298 K, partly from measurement. The gases and the solid's free atoms are in each method, in Gaussians, with rev-vdW-DF2's vibrations. The atoms condense by their elements' measured enthalpies of sublimation (CRC Handbook, 2000), and a compound forms from its elements in rev-vdW-DF2. It has no spin–orbit coupling, whose lowering of a heavy atom would put deposition further downhill. No rate or simulation uses it. Against the tabulated enthalpies of 12 reductions of gaseous halides and oxides by H₂, the mean absolute error was 0.46 eV (20% of the mean size) in ωB97M-V, 0.55 (23%) in ωB97M(2) and 0.35 (15%) in CCSD(T). So ωB97M-V missed our pass mark (0.5 eV and 15%). On the 26 reactions by which the slabs' methods were checked, the mean absolute error was 0.72 eV (21% of the mean size) in ωB97M-V, 0.85 (25%) in ωB97M(2) and 0.32 (9.4%) in CCSD(T). On the 3 that burn ligands, the mean absolute error was 1.68 eV (2.7% of the mean size) in ωB97M-V, 1.68 (2.7%) in ωB97M(2) and 0.32 (2.1%) in CCSD(T) (on the 1 that gave a value). No scored case had Rh or Ir. The double hybrid ωB97M(2) can break down on Ni and Co complexes: it gives 4.0 eV for Ni(CO)4 → Ni + 4 CO, over twice CCSD(T)'s 1.9. No scored case had Co.", "enthalpy_at_25_°C_eV": {"CCSD(T)": 0.56, "ωB97M-V": -0.16, "ωB97M(2)": 2.54}}}, "doses": [{"dose": "Ni(PF3)4", "sum": "Ni(PF3)4(g) + Si* → NiSi(s) + 4 PF3(g)", "steps": [{"step": "Ni(PF3)4(g) → Ni(PF3)4*", "rev-vdW-DF2": [-0.53, 0.0, 3.6, 3.6, 3.4], "r²SCAN+rVV10": [-0.63, 0.0, 3.6, 3.6, 3.5], "optB88-vdW": [-0.73, 0.0, 3.6, 3.6, 3.5], "RPBE": [0.25, 0.25, -3.7, -3.0, -2.5]}, {"step": "Ni(PF3)4* → Ni(PF3)3* + PF3*", "rev-vdW-DF2": [-1.17, 0.93, 1.8, 3.5, 4.6], "r²SCAN+rVV10": [-1.38, 0.93, 1.8, 3.5, 4.7], "optB88-vdW": [-1.05, 0.91, 1.9, 3.6, 4.8], "RPBE": [-0.45, 1.56, -5.0, -2.1, -0.1], "bonds_at_the_saddle": "Ni–P 2.29 Å", "log10_prefactor": 11.6}, {"step": "Ni(PF3)3* → Ni(PF3)2* + PF3*", "rev-vdW-DF2": [-0.6, 0.45, 7.2, 8.1, 8.7], "r²SCAN+rVV10": [-0.86, 0.4, 7.8, 8.6, 9.1], "optB88-vdW": [-0.46, 0.52, 6.5, 7.5, 8.2], "RPBE": [-0.45, 0.71, 4.5, 5.8, 6.7], "bonds_at_the_saddle": "Ni–P 3.79 Å", "log10_prefactor": 12.1}, {"step": "Ni(PF3)2* → Ni(PF3)* + PF3*", "rev-vdW-DF2": [-0.47, 0.39, 8.8, 9.5, 10.0], "r²SCAN+rVV10": [-0.45, 0.61, 6.5, 7.6, 8.4], "optB88-vdW": [-0.41, 0.38, 9.0, 9.7, 10.2], "RPBE": [-0.53, 0.44, 8.3, 9.1, 9.6], "bonds_at_the_saddle": "Ni–P 2.54 Å", "log10_prefactor": 13.0}, {"step": "Ni(PF3)* → Ni* + PF3*", "rev-vdW-DF2": [0.82, 0.94, 2.6, 4.3, 5.6], "r²SCAN+rVV10": [0.88, 1.02, 1.7, 3.6, 4.9], "optB88-vdW": [0.83, 0.95, 2.4, 4.2, 5.4], "RPBE": [0.87, 1.04, 1.5, 3.4, 4.8], "bonds_at_the_saddle": "Ni–P 2.26 Å", "log10_prefactor": 12.6}, {"step": "PF3* → PF3(g)", "times": "4", "rev-vdW-DF2": [0.84, 0.84, 8.5, 9.8, 10.7], "r²SCAN+rVV10": [1.15, 1.15, 5.2, 7.1, 8.4], "optB88-vdW": [0.81, 0.81, 8.8, 10.1, 10.9], "RPBE": [0.3, 0.3, 13.0, 13.1, 13.1], "log10_prefactor": 17.2}, {"step": "Ni* → Ni(s)", "reaction_energy_eV": {"rev-vdW-DF2": 0.51, "r²SCAN+rVV10": 0.51, "optB88-vdW": 0.49, "RPBE": 0.59}}, {"step": "Ni(s) + Si* → NiSi(s)", "reaction_energy_eV": {"rev-vdW-DF2": -0.52, "r²SCAN+rVV10": -0.36, "optB88-vdW": -0.51, "RPBE": -0.45}}]}, {"dose": "SiH4", "sum": "SiH4(g) → 2 H2(g) + Si*", "steps": [{"step": "SiH4(g) → SiH4*", "rev-vdW-DF2": [-0.27, 0.0, 5.2, 5.1, 5.1], "r²SCAN+rVV10": [-0.28, 0.0, 5.2, 5.1, 5.1], "optB88-vdW": [-0.31, 0.0, 5.2, 5.1, 5.1], "RPBE": [0.13, 0.13, 2.6, 3.0, 3.4]}, {"step": "SiH4* → SiH3* + H*", "rev-vdW-DF2": [-1.21, 0.2, 9.3, 9.7, 9.9], "r²SCAN+rVV10": [-1.43, 0.15, 9.8, 10.1, 10.3], "optB88-vdW": [-1.19, 0.25, 8.8, 9.2, 9.5], "RPBE": [-1.19, 0.25, 8.8, 9.2, 9.5], "bonds_at_the_saddle": "Si–H 1.55 Å", "log10_prefactor": 11.4}, {"step": "SiH3* → SiH2* + H*", "rev-vdW-DF2": [-0.44, 0.41, 8.4, 9.1, 9.5], "r²SCAN+rVV10": [-0.56, 0.31, 9.4, 9.9, 10.3], "optB88-vdW": [-0.39, 0.54, 7.0, 7.9, 8.6], "RPBE": [-0.4, 0.5, 7.4, 8.2, 8.8], "bonds_at_the_saddle": "Si–H 2.18 Å", "log10_prefactor": 12.6}, {"step": "SiH2* → SiH* + H*", "rev-vdW-DF2": [-0.92, 0.3, 9.6, 10.0, 10.4], "r²SCAN+rVV10": [-1.16, 0.25, 10.1, 10.5, 10.8], "optB88-vdW": [-0.81, 0.41, 8.3, 9.0, 9.5], "RPBE": [-0.87, 0.34, 9.1, 9.6, 10.0], "bonds_at_the_saddle": "Si–H 1.81 Å", "log10_prefactor": 12.7}, {"step": "SiH* → Si* + H*", "rev-vdW-DF2": [-0.28, 0.56, 7.5, 8.5, 9.2], "r²SCAN+rVV10": [-0.32, 0.56, 7.5, 8.5, 9.2], "optB88-vdW": [-0.27, 0.62, 6.9, 8.0, 8.8], "RPBE": [-0.26, 0.6, 7.1, 8.2, 8.9], "bonds_at_the_saddle": "Si–H 2.02 Å", "log10_prefactor": 13.5}, {"step": "2 H* → H2*", "times": "2", "rev-vdW-DF2": [1.15, 1.33, -0.4, 2.0, 3.7], "r²SCAN+rVV10": [1.43, 1.52, -2.3, 0.4, 2.3], "optB88-vdW": [1.15, 1.39, -1.0, 1.5, 3.2], "RPBE": [1.08, 1.35, -0.6, 1.8, 3.5], "bonds_at_the_saddle": "H–H 0.88 Å", "log10_prefactor": 13.7}, {"step": "H2* → H2(g)", "times": "2", "rev-vdW-DF2": [0.07, 0.07, 10.9, 10.9, 10.8], "r²SCAN+rVV10": [0.06, 0.06, 11.0, 11.0, 10.9], "optB88-vdW": [0.08, 0.08, 10.7, 10.7, 10.7], "RPBE": [-0.02, 0.0, 11.8, 11.6, 11.4], "log10_prefactor": 11.5}]}]}, "competing_reactions": {"fastest_steps_of_each_reactant_and_ligand": {"Ni(PF3)4*": [{"step": "Ni(PF3)4* → Ni(PF3)4(g)", "rev-vdW-DF2": [0.53, 0.53, 12.0, 12.8, 13.1], "r²SCAN+rVV10": [0.63, 0.63, 10.9, 11.9, 12.5], "optB88-vdW": [0.73, 0.73, 9.8, 11.0, 11.8], "RPBE": [-0.25, 0.0, 13.0, 13.1, 13.1], "log10_prefactor": 17.4}, {"step": "Ni(PF3)4* → Ni(PF3)3* + PF3*", "values": "as above"}], "SiH4*": [{"step": "SiH4* → SiH4(g)", "rev-vdW-DF2": [0.27, 0.27, 11.3, 11.6, 11.8], "r²SCAN+rVV10": [0.28, 0.28, 11.2, 11.5, 11.7], "optB88-vdW": [0.31, 0.31, 10.9, 11.3, 11.5], "RPBE": [-0.13, 0.0, 13.0, 13.1, 13.1], "log10_prefactor": 14.0}, {"step": "SiH4* → SiH3* + H*", "values": "as above"}], "H2*": [{"step": "H2* → H2(g)", "values": "as above"}, {"step": "H2* → 2 H*", "rev-vdW-DF2": [-1.15, 0.18, 7.8, 8.0, 8.2], "r²SCAN+rVV10": [-1.43, 0.09, 8.8, 8.9, 8.9], "optB88-vdW": [-1.15, 0.25, 7.1, 7.5, 7.7], "RPBE": [-1.08, 0.28, 6.8, 7.2, 7.5], "bonds_at_the_saddle": "H–H 0.88 Å", "log10_prefactor": 9.6}], "PF3*": [{"step": "PF3* → PF3(g)", "values": "as above"}, {"step": "PF3* → PF2* + F*", "rev-vdW-DF2": [-1.1, 0.68, 5.7, 6.9, 7.8], "r²SCAN+rVV10": [-1.18, 0.76, 4.9, 6.2, 7.2], "optB88-vdW": [-1.13, 0.7, 5.5, 6.8, 7.7], "RPBE": [-1.11, 0.76, 4.9, 6.3, 7.2], "bonds_at_the_saddle": "P–F 1.96 Å", "log10_prefactor": 12.9}]}, "the_precursor_alone": {"about": "One dose and purge of the precursor on the clean face at 400 °C, in rev-vdW-DF2's simulation.", "gases_given_off_less_taken_up_per_nm2": {}, "left_on_each_nm2": {"Si*": 2.6, "Ni*": 1.2}}, "by_thermodynamics": {"about": "Each reactant's most favourable overall reaction by itself or with the film, whatever its rate, among the calculated solids and this network's gases, by rev-vdW-DF2's free energy at 300 °C.", "Ni(PF3)4": {"reaction": "3 NiSi(s) + Ni(PF3)4(g) → 2/3 Ni5P4(s) + 2/3 NiP2(s) + 3 SiF4(g)", "electronic energy, and free energy at 200, 300 and 400 °C with each gas at 1 bar, in eV": {"rev-vdW-DF2": [-8.94, -10.24, -10.48, -10.72], "r²SCAN+rVV10": [-9.4, -10.7, -10.94, -11.18], "optB88-vdW": [-9.22, -10.51, -10.76, -10.99], "RPBE": [-8.33, -9.62, -9.87, -10.1]}, "agreement": "The functionals agree on the sign at 300 °C, where they differ by up to 1.07 eV, or 10% of its mean size."}, "SiH4": {"reaction": "NiSi(s) + SiH4(g) → NiSi2(s) + 2 H2(g)", "electronic energy, and free energy at 200, 300 and 400 °C with each gas at 1 bar, in eV": {"rev-vdW-DF2": [-0.23, -0.75, -0.85, -0.95], "r²SCAN+rVV10": [-0.29, -0.81, -0.91, -1.01], "optB88-vdW": [-0.08, -0.61, -0.7, -0.8], "RPBE": [-0.02, -0.54, -0.64, -0.74]}, "agreement": "The functionals agree on the sign at 300 °C, where they differ by up to 0.27 eV, or 35% of its mean size."}, "H2": "none"}, "decomposition_in_the_gas": {"method": "Single points in Gaussian bases in our DFT code, on PBE0-D3(BJ) structures, for the single steps that a search with the learned potential OrbMol-v2 found likeliest. Saddles have transition-state theory's rates, and bonds that break without one a ceiling, from rejoining at every collision. The rates are for 10 Pa of the vapour in 100 Pa of N2, and are forward ones alone, so less is lost where the products rejoin. Surfaces, chains and routes of several steps aren't counted, and can be far faster. Against 5 measured rates of silanes' and aluminium alkyls' eliminations at high pressure, the rates were off by a mean factor of 18.1 in ωB97M-V, 19.8 in PBE0-D3(BJ) and 86.0 in r²SCAN-D4. As free-energy barriers, in ωB97M-V, 8 differences between them of over 0.2 eV (0.68 on average) were 29% off, and 100% had the right sign. So ωB97M-V missed our pass mark (tenfold, with differences under 50% off and 85% right in sign). No transition metal's rate was checked, nor the slowing at low pressure. These rates aren't in the simulation.", "Ni(PF3)4": {"fastest_at_400_°C": "Ni(PF3)4 → Ni(PF3)3 + PF3", "log10 of a ceiling on the calculated channels' forward rate per second at 200, 300 and 400 °C": {"ωB97M-V": [4.4, 6.3, 6.7], "PBE0-D3(BJ)": [3.4, 6.0, 6.6], "r²SCAN-D4": [0.8, 4.1, 6.1], "ωB97M(2)": [-0.8, 2.8, 5.3], "CCSD(T)": [2.4, 5.4, 6.5]}}, "SiH4": {"fastest_at_400_°C": "SiH4 → SiH2 + H2", "doubts": ["This molecule is one of the check's. At 837 °C and high pressure, ωB97M-V's rate for single molecules is 7.4 times too slow."], "log10 of the calculated channels' forward rate per second at 200, 300 and 400 °C": {"ωB97M-V": [-13.9, -9.4, -6.3], "PBE0-D3(BJ)": [-14.8, -10.2, -6.9], "r²SCAN-D4": [-15.2, -10.5, -7.2], "ωB97M(2)": [-14.9, -10.2, -7.0], "CCSD(T)": [-14.4, -9.8, -6.7]}}, "H2": {"fastest_at_400_°C": "H2 → 2 H", "log10 of a ceiling on the calculated channels' forward rate per second at 200, 300 and 400 °C": {"ωB97M-V": [-39.8, -31.6, -25.8], "PBE0-D3(BJ)": [-38.0, -30.1, -24.5], "r²SCAN-D4": [-39.4, -31.3, -25.6], "ωB97M(2)": [-39.8, -31.6, -25.8], "CCSD(T)": [-40.2, -31.9, -26.1]}}}}, "simulated_growth": {"about": "Simulated every 25 °C. Growth is the metal's atoms a nm² in the last cycle, and counts from 0.15. It's unlimited, as in chemical vapour deposition, if it's over 30 or if a dose of the precursor by itself still deposits over a quarter as much after 200 to 1,900 s of it, on the shared steps, which lack any traps or routes that this cycle's add. That deposit may then still be changing, by tenfold or more. What one reactant deposits otherwise is named at about that share, and etching is a net loss of the metal. Such rates assume an endless supply of gas. Self-limited growth needn't be saturated, since the cycle may clear the residues that stop a reactant by itself. A window is where growth is self-limited, the metal's share of the deposit is within 9 at.% of the film's, the precursor doesn't go on depositing with its residues, and no foreign solid is named. One is named only if it's favoured at the end of every dose (in unlimited growth, of the precursor's), among the elements and the incomplete set of compounds, nearly all binary, that were calculated. The face also has to hold over one atom a nm² of each of its foreign elements, even if only in whole ligands, so a solid may be favoured within a window too. Of several, the one that gains most for each of its atoms is named, though another may be more stable. All four functionals put every checked deposition from a halide, a carbonyl or RuO4 too far uphill, by about half of its enthalpy's mean size, so a lack of growth, or etching, may be false even where they agree.", "rev-vdW-DF2": {"outcomes": {"50 to 650 °C": "no growth of NiSi"}, "°C": [100, 150, 200, 250, 300, 350, 400], "Ni in a cycle": [0, 0, 0, 0, 0, 0, 0], "Si in a cycle": [0, 0, 0, 0, 0, 0, 0], "Ni from the precursor alone": [0, 0, 0, 0, 0, 0, 0], "at_400_°C_where_the_cycles_give_no_growth": {"left_on_each_nm2": {"Si*": 13}, "most_limiting_step": "Ni(PF3)4* → Ni(PF3)3* + PF3*, in the dose and purge of Ni(PF3)4. Its barrier on the bare face is 0.93 eV. Made ten times faster both ways, it raises the growth a few cycles later from 0.00023 to 0.0023, the most of 11 tried that pile up no residue. Over the last 20 of 200 more cycles the mean growth is 0.0023 with that haste, and 0.00023 without."}}, "r²SCAN+rVV10": {"outcomes": {"50 to 650 °C": "no growth of NiSi"}, "°C": [100, 150, 200, 250, 300, 350, 400], "Ni in a cycle": [0, 0, 0, 0, 0, 0, 0], "Si in a cycle": [0, 0, 0, 0, 0, 0, 0], "Ni from the precursor alone": [0, 0, 0, 0, 0, 0, 0], "still_changing_in_the_last_cycle": "100 °C", "at_400_°C_where_the_cycles_give_no_growth": {"left_on_each_nm2": {"Si*": 13, "F*": 0.077}, "most_limiting_step": "Ni(PF3)4* → Ni(PF3)3* + PF3*, in the dose and purge of Ni(PF3)4. Its barrier on the bare face is 0.93 eV. Made ten times faster both ways, it raises the growth a few cycles later from 0.0012 to 0.012, the most of 14 tried that pile up no residue. Over the last 20 of 200 more cycles the mean growth is 0.009 with that haste, and 0.0012 without."}}, "optB88-vdW": {"outcomes": {"50 to 650 °C": "no growth of NiSi"}, "°C": [100, 150, 200, 250, 300, 350, 400], "Ni in a cycle": [0, 0, 0, 0, 0, 0.0069, 0.01], "Si in a cycle": [0.029, 0, 0, 0.0056, 0.0091, 0.014, 0.02], "Ni from the precursor alone": [0, 0, 0, 0, 0, 0.0054, 0.008], "still_changing_in_the_last_cycle": "100 to 125 °C", "at_400_°C_where_the_cycles_give_no_growth": {"left_on_each_nm2": {"Si*": 13}, "most_limiting_step": "Ni(PF3)4* → Ni(PF3)3* + PF3*, in the dose and purge of Ni(PF3)4. Its barrier on the bare face is 0.91 eV. Made ten times faster both ways, it raises the growth a few cycles later from 0.01 to 0.1, the most of 10 tried that pile up no residue. Over the last 20 of 200 more cycles the mean growth is 0.098 with that haste, and 0.01 without."}}, "RPBE": {"outcomes": {"50 to 650 °C": "no growth of NiSi"}, "°C": [100, 150, 200, 250, 300, 350, 400], "Ni in a cycle": [0, 0, 0.009, 0, 0, 0, 0], "Si in a cycle": [0, 0.0061, 0.011, 0.012, 0.044, 0, 0], "Ni from the precursor alone": [0, 0, 0, 0, 0, 0, 0], "still_changing_in_the_last_cycle": "200 to 225 and 325 °C", "at_400_°C_where_the_cycles_give_no_growth": {"left_on_each_nm2": {"Si*": 13}}}, "rev-vdW-DF2, if every adsorbate crowds every other": {"50 to 650 °C": "no growth of NiSi"}}, "one_simulated_cycle": {"about": "Cycle 100 of rev-vdW-DF2's simulation at 400 °C, on each nm². Only the largest amounts are given.", "doses": [{"dose": "Ni(PF3)4", "gases_given_off_less_taken_up": {}, "left_after_its_purge": {"Si*": 13}, "change_in_solids": {}}, {"dose": "SiH4", "gases_given_off_less_taken_up": {}, "left_after_its_purge": {"Si*": 13}, "change_in_solids": {}}, {"dose": "H2", "gases_given_off_less_taken_up": {}, "left_after_its_purge": {"Si*": 13}, "change_in_solids": {}}]}, "simulated_window_up_to_400_°C": {"rev-vdW-DF2": "none", "r²SCAN+rVV10": "none", "optB88-vdW": "none", "RPBE": "none", "agreement": "No functional has one.", "rev-vdW-DF2, if every adsorbate crowds every other": "none"}}